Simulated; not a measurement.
{"material": "amorphous SiO₂/largely crystalline HfO₂ with an oxide layer of 50% La and 50% Th", "family": "dipole layers between amorphous silica and largely crystalline hafnia", "design": {"dopant": "Th", "codopant": "La", "share": 50}, "added_cations_1e14_per_cm2": {"La": 3.63, "Th": 3.63}, "method": "Learned potentials made this structure. NEP89 quenched the two films, and PET-MAD relaxed them, and then, with every mass set to 25 u, melted the middle of the stack at 5000 K, held it at 3200 K for 4.5 ps, cooled it to 1400 K in 9 ps and then to 100 K, and relaxed it. r²SCAN at 500 eV (PAW, Γ point, dipole correction) then relaxed it for up to 12 steps, towards 0.12 eV/Å. Atoms tagged 0 stayed where the potentials put them, and those tagged 2 moved as one body. The undoped stacks' and crystalline oxides' values were calculated beforehand in the DFT code, with the same PAW files. A threshold shift is the vacuum step of a blank, which is the same stack with a layer of HfO₂, less this stack's.", "check_against_measurements": "This method missed its check: for six elements, differences between mean shifts were 0.32 V off, where 0.25 was allowed and predicting no change gives 0.44. That supports a large change's direction, and not its size. The other quantities are unchecked. No measured shift was compared for Th.", "limits": "There is no silicon channel, gate metal or fixed charge, and the layer was put at the interface by hand. The potentials have no explicit long-range electrostatics. PET-MAD's energies favour large dipoles more than r²SCAN's do, so it probably exaggerates differences between layers. The slab's free faces can set its gap. The melt's height is fixed by an assumed volume for each oxide, which the added thickness mostly repeats.", "note": "This is one small glass. Its step scatters from glass to glass by 0.6 to 1.2 V, depending on the layer, so only the mean of many is a prediction. A state's shares are as the DFT code divides it among the atoms, and another division would give other shares.", "zero_of_the_shifts": "The blank only adds HfO₂ to HfO₂, which should shift nothing, yet its vacuum step lies 0.26 ± 0.05 V from that of the stack with no layer, for an unknown cause. So the zero of these shifts is unsure by about that much, and those from the blank were mostly more negative than the measured ones.", "threshold_shift_of_all_cells_V": {"mean": -0.472, "standard_error": 0.069, "cells": 128, "mean_from_the_stack_with_no_layer": -0.207}, "r2SCAN": {"vacuum_step_hafnia_less_silica_eV": -1.581, "slab_gap_eV": 4.11, "highest_filled_state_shares": {"O": 0.95, "Si": 0.0, "Hf": 0.03, "Th": 0.01, "La": 0.01}, "lowest_empty_state_shares": {"O": 0.39, "Si": 0.0, "Hf": 0.59, "Th": 0.0, "La": 0.02}, "threshold_shift_V": 0.697, "largest_force_left_eV_per_angstrom": 0.103, "dopants": {"La": {"effective_coordination_number": 5.29, "oxygen_bond_angstrom": 2.425, "share_of_its_oxygens_on_Si": 0.45, "share_of_its_oxygens_on_Hf": 0.55}, "Th": {"effective_coordination_number": 5.92, "oxygen_bond_angstrom": 2.353, "share_of_its_oxygens_on_Si": 0.36, "share_of_its_oxygens_on_Hf": 0.64}}, "Si_O_Si_bridges": 42, "oxygens_on_one_Si": 12, "O_O_bonds": 0}, "structure_from_the_learned_potentials": {"cell_angstrom": [10.5, 10.5, 30.0], "elements": "O Si O O O O Si O O O Si O O Si O O Si Si Si O O Si O O O Si Si O Si O O O Si O O Si Si O O Si O Si O Si O O O O Si Si O O Si O O Si O O Si O O O O O O O Si O O O Si O O O Hf O O O O O Hf O O Hf O O Hf O O O Hf O O O Hf O O O Hf O Hf O O O O O O O O O O O Hf O O Hf Hf Hf O O Hf O O Hf Hf Hf Hf Hf Hf Hf O O O Hf Hf Hf O O O O O O Hf O O Th La Th Th Th O O O La O O O O O O O O O La La O", "tags": "0100100010110011011101001011001101001001100010000001001000010111011011111122122211121122122121122121112221121222221121222221212221111111211112121111111111111111111111", "positions_angstrom": [[7.891, 5.193, 6.587], [9.326, 1.821, 10.619], [6.822, 0.282, 8.317], [1.609, 0.13, 8.268], [1.838, 1.352, 10.521], [0.536, 1.276, 6.146], [8.693, 3.921, 7.252], [8.406, 7.182, 8.289], [3.799, 6.303, 14.107], [0.491, 7.145, 8.181], [8.984, 4.698, 10.345], [7.796, 1.801, 10.135], [2.058, 3.404, 5.638], [9.74, 7.282, 9.227], [9.898, 6.075, 10.35], [7.005, 8.938, 10.281], [4.563, 2.6, 8.526], [4.125, 6.471, 15.658], [3.699, 2.256, 13.684], [7.56, 5.183, 10.886], [5.439, 8.671, 8.021], [9.739, 9.356, 11.469], [3.94, 5.146, 5.499], [1.858, 6.798, 5.908], [3.028, 7.652, 10.477], [4.308, 0.776, 6.197], [6.112, 5.853, 11.09], [9.582, 0.524, 11.613], [6.03, 9.64, 9.171], [7.02, 7.79, 6.114], [4.846, 10.221, 10.078], [5.978, 9.673, 12.8], [7.302, 1.797, 8.583], [9.786, 8.716, 9.992], [4.41, 7.724, 5.753], [0.564, 7.515, 6.585], [6.859, 8.664, 11.873], [9.622, 7.086, 5.957], [4.414, 2.258, 5.449], [3.879, 3.94, 11.154], [8.399, 9.495, 16.457], [1.221, 1.483, 9.07], [6.127, 2.892, 8.624], [3.434, 6.524, 6.235], [5.227, 4.66, 11.726], [3.928, 3.719, 7.571], [5.436, 10.142, 5.84], [4.317, 1.161, 7.789], [8.194, 6.815, 6.708], [3.628, 3.622, 5.983], [8.135, 2.38, 7.299], [3.764, 2.774, 15.228], [0.884, 2.815, 6.567], [3.536, 6.479, 7.845], [10.103, 1.52, 9.25], [1.424, 10.497, 6.646], [8.848, 4.271, 8.812], [2.868, 0.084, 5.909], [5.616, 8.594, 6.404], [9.574, 3.376, 11.148], [0.703, 9.109, 6.327], [5.306, 6.334, 9.762], [3.231, 3.345, 12.531], [7.419, 0.751, 14.474], [10.112, 3.799, 6.478], [4.069, 2.754, 10.065], [3.67, 6.486, 9.525], [1.507, 2.741, 8.083], [3.042, 5.138, 10.382], [8.428, 8.839, 12.36], [5.939, 0.387, 13.94], [2.867, 8.787, 13.55], [2.941, 5.671, 20.941], [6.58, 5.921, 20.987], [10.104, 0.614, 23.022], [8.356, 9.998, 22.735], [6.339, 0.434, 20.946], [6.604, 9.676, 24.547], [8.355, 7.275, 22.543], [8.351, 2.025, 22.536], [9.924, 8.6, 17.441], [7.232, 7.027, 18.315], [10.366, 0.185, 18.044], [4.853, 8.529, 24.124], [10.141, 6.477, 20.849], [9.009, 8.675, 19.352], [1.352, 8.531, 24.128], [1.352, 4.752, 22.738], [1.419, 5.392, 18.93], [4.853, 9.999, 22.732], [8.352, 3.276, 24.122], [5.211, 4.706, 18.29], [8.354, 4.75, 22.735], [1.294, 2.461, 18.916], [5.41, 7.684, 17.837], [3.104, 1.984, 24.491], [3.108, 7.235, 24.5], [9.788, 6.549, 17.072], [6.603, 5.864, 23.026], [2.83, 8.647, 20.608], [1.051, 5.684, 16.547], [0.965, 3.751, 16.609], [4.851, 4.751, 22.736], [6.6, 7.236, 24.495], [6.602, 1.984, 24.489], [5.372, 9.5, 18.652], [3.534, 0.557, 20.765], [4.849, 7.276, 22.54], [0.989, 6.158, 14.63], [4.851, 2.025, 22.535], [10.099, 1.982, 24.494], [1.352, 10.0, 22.735], [3.102, 0.614, 23.02], [1.35, 7.278, 22.545], [6.234, 3.417, 20.674], [8.173, 6.912, 20.211], [8.354, 8.528, 24.126], [8.298, 3.192, 20.511], [3.102, 9.677, 24.548], [1.349, 2.027, 22.538], [4.852, 3.276, 24.121], [10.105, 9.675, 24.551], [10.1, 7.233, 24.504], [1.52, 7.087, 20.265], [10.102, 5.866, 23.029], [1.484, 3.921, 20.301], [1.351, 3.278, 24.124], [6.605, 0.613, 23.02], [3.102, 5.866, 23.028], [10.454, 2.012, 17.106], [0.399, 1.133, 15.426], [10.181, 3.549, 20.92], [6.925, 8.544, 20.764], [8.285, 10.196, 20.405], [4.905, 5.096, 20.172], [5.025, 1.881, 20.244], [6.602, 4.424, 24.549], [3.56, 3.354, 20.032], [3.125, 5.477, 16.537], [2.64, 0.782, 17.421], [5.176, 1.898, 18.243], [10.102, 4.423, 24.551], [4.898, 8.998, 20.629], [3.101, 4.424, 24.551], [10.134, 0.262, 20.947], [2.064, 6.96, 12.895], [7.618, 5.051, 17.221], [3.411, 3.144, 17.403], [2.69, 10.061, 15.506], [1.578, 0.031, 19.53], [8.315, 4.817, 19.327], [0.651, 8.921, 15.85], [0.495, 8.925, 12.362], [9.537, 10.144, 14.454], [1.11, 8.316, 18.709], [2.736, 0.95, 13.618], [8.128, 1.499, 19.44], [6.321, 7.148, 12.07], [4.672, 7.141, 19.553], [3.84, 7.962, 16.386], [8.576, 2.6, 16.872], [5.686, 6.311, 16.142], [5.173, 1.649, 13.224], [3.087, 10.17, 11.383], [6.924, 0.78, 16.964], [5.12, 10.487, 15.303]]}, "structure_after_r2SCAN": {"cell_angstrom": [10.5, 10.5, 30.0], "elements": "O Si O O O O Si O O O Si O O Si O O Si Si Si O O Si O O O Si Si O Si O O O Si O O Si Si O O Si O Si O Si O O O O Si Si O O Si O O Si O O Si O O O O O O O Si O O O Si O O O Hf O O O O O Hf O O Hf O O Hf O O O Hf O O O Hf O O O Hf O Hf O O O O O O O O O O O Hf O O Hf Hf Hf O O Hf O O Hf Hf Hf Hf Hf Hf Hf O O O Hf Hf Hf O O O O O O Hf O O Th La Th Th Th O O O La O O O O O O O O O La La O", "tags": "0100100010110011011101001011001101001001100010000001001000010111011011111122122211121122122121122121112221121222221121222221212221111111211112121111111111111111111111", "positions_angstrom": [[7.891, 5.193, 6.587], [9.348, 1.83, 10.576], [6.822, 0.282, 8.317], [1.609, 0.13, 8.268], [1.779, 1.406, 10.536], [0.536, 1.276, 6.146], [8.693, 3.921, 7.252], [8.406, 7.182, 8.289], [3.883, 6.258, 13.732], [0.491, 7.145, 8.181], [9.013, 4.69, 10.338], [7.809, 1.83, 10.128], [2.058, 3.404, 5.638], [9.74, 7.282, 9.227], [9.912, 6.088, 10.354], [7.019, 8.859, 10.204], [4.563, 2.6, 8.526], [4.232, 6.444, 15.274], [3.738, 2.259, 13.48], [7.595, 5.154, 10.894], [5.439, 8.671, 8.021], [9.777, 9.354, 11.363], [3.94, 5.146, 5.499], [1.858, 6.798, 5.908], [3.071, 7.715, 10.359], [4.308, 0.776, 6.197], [6.143, 5.817, 11.068], [9.576, 0.511, 11.549], [6.03, 9.64, 9.171], [7.02, 7.79, 6.114], [4.897, 10.276, 10.077], [6.072, 9.658, 12.662], [7.302, 1.797, 8.583], [9.785, 8.76, 9.877], [4.41, 7.724, 5.753], [0.564, 7.515, 6.585], [6.926, 8.604, 11.795], [9.622, 7.086, 5.957], [4.414, 2.258, 5.449], [3.873, 3.969, 11.102], [8.434, 9.513, 16.125], [1.221, 1.483, 9.07], [6.127, 2.892, 8.624], [3.434, 6.524, 6.235], [5.26, 4.604, 11.658], [3.928, 3.719, 7.571], [5.436, 10.142, 5.84], [4.317, 1.161, 7.789], [8.194, 6.815, 6.708], [3.628, 3.622, 5.983], [8.135, 2.38, 7.299], [3.963, 2.82, 14.976], [0.884, 2.815, 6.567], [3.536, 6.479, 7.845], [10.093, 1.509, 9.195], [1.424, 10.497, 6.646], [8.848, 4.271, 8.812], [2.868, 0.084, 5.909], [5.616, 8.594, 6.404], [9.628, 3.375, 11.126], [0.703, 9.109, 6.327], [5.341, 6.316, 9.741], [3.173, 3.392, 12.437], [7.442, 0.914, 14.188], [10.112, 3.799, 6.478], [4.02, 2.772, 10.032], [3.719, 6.514, 9.484], [1.507, 2.741, 8.083], [3.056, 5.21, 10.381], [8.507, 8.757, 12.25], [5.985, 0.446, 13.68], [2.967, 8.776, 13.294], [3.086, 5.704, 20.496], [6.718, 5.946, 20.535], [10.247, 0.635, 22.561], [8.499, 10.019, 22.274], [6.481, 0.462, 20.488], [6.747, 9.697, 24.086], [8.498, 7.295, 22.082], [8.494, 2.046, 22.074], [9.99, 8.606, 17.044], [7.378, 7.05, 17.874], [10.439, 0.201, 17.681], [4.996, 8.55, 23.663], [10.302, 6.46, 20.405], [9.175, 8.655, 18.98], [1.495, 8.551, 23.666], [1.495, 4.773, 22.276], [1.563, 5.383, 18.515], [4.996, 10.02, 22.271], [8.496, 3.297, 23.66], [5.324, 4.69, 17.878], [8.497, 4.77, 22.274], [1.376, 2.485, 18.59], [5.58, 7.726, 17.385], [3.247, 2.004, 24.03], [3.251, 7.256, 24.039], [9.88, 6.563, 16.715], [6.746, 5.884, 22.565], [2.986, 8.645, 20.158], [1.152, 5.683, 16.249], [1.062, 3.761, 16.288], [4.994, 4.772, 22.275], [6.743, 7.256, 24.034], [6.745, 2.005, 24.028], [5.554, 9.538, 18.207], [3.68, 0.563, 20.341], [4.992, 7.297, 22.079], [1.062, 6.123, 14.335], [4.994, 2.046, 22.074], [10.242, 2.003, 24.033], [1.496, 10.021, 22.273], [3.246, 0.635, 22.559], [1.493, 7.299, 22.084], [6.373, 3.446, 20.26], [8.322, 6.9, 19.749], [8.498, 8.549, 23.665], [8.42, 3.23, 20.077], [3.245, 9.697, 24.086], [1.492, 2.048, 22.076], [4.995, 3.297, 23.66], [10.248, 9.696, 24.09], [10.243, 7.254, 24.042], [1.667, 7.107, 19.8], [10.246, 5.887, 22.568], [1.585, 3.948, 19.949], [1.494, 3.299, 23.662], [6.748, 0.634, 22.558], [3.245, 5.887, 22.567], [10.495, 2.087, 16.838], [0.459, 1.248, 15.167], [10.286, 3.587, 20.567], [7.06, 8.56, 20.323], [8.425, 10.208, 19.954], [5.043, 5.129, 19.736], [5.151, 1.916, 19.846], [6.745, 4.445, 24.088], [3.677, 3.374, 19.643], [3.23, 5.486, 16.181], [2.746, 0.751, 17.148], [5.268, 1.936, 17.859], [10.245, 4.444, 24.09], [5.05, 9.015, 20.184], [3.244, 4.445, 24.09], [10.253, 0.283, 20.513], [2.095, 6.931, 12.612], [7.719, 5.035, 16.745], [3.476, 3.171, 17.091], [2.774, 9.985, 15.237], [1.699, 0.047, 19.117], [8.458, 4.838, 18.899], [0.684, 8.959, 15.459], [0.584, 8.95, 12.17], [9.599, 10.325, 14.196], [1.246, 8.327, 18.252], [2.758, 0.975, 13.46], [8.278, 1.538, 19.01], [6.372, 7.104, 12.048], [4.83, 7.165, 19.085], [3.954, 7.942, 15.987], [8.638, 2.705, 16.524], [5.803, 6.304, 15.723], [5.16, 1.633, 12.896], [3.07, 10.17, 11.284], [6.964, 0.826, 16.65], [5.176, 10.536, 15.037]]}, "run_times": ["melt and quench of 2 cells with the learned potential PET-MAD, 64 runs (166 atoms): 2,621 to 6,286 s each on 4 vCPUs (AMD EPYC, Intel Xeon).", "r²SCAN relaxation, 128 runs (166 atoms): 142 to 2,035 s each on 16 vCPUs (AMD EPYC, Intel Xeon).", "HSE06 single point, 4 runs (166 atoms): 445 to 639 s each on 16 vCPUs (AMD EPYC)."]}